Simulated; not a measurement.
{"formula": "Cu6TaNbSe8", "space_group": "F-43m", "property": "point defect", "of": {"defect": "Ti on Ta's site"}, "method": {"name": "HSE06 supercell at one k-point, with the atoms held where r²SCAN left them after a search in PBEsol, and corrected for its size", "program": "VASP 6.6.1, with our DFT code for the band gap and the permittivities, and pydefect 0.10.1 for the correction"}, "notes": ["Where Ti has a partly filled d or f shell, its levels are less sure, since its structures and spins come from semilocal functionals, and a hybrid too can misplace such a shell.", "Only the nearest neighbours are listed, so longer bonds may be left out.", "The remaining notes are on the crystal's structure and ground state.", "r²SCAN puts Cu's and Ag's filled d levels too high, so such a compound's gap is typically 0.6 to 1.1 eV too narrow, and can close."], "caution": "Some of these results are doubtful; see the notes after them.", "values": {"host_band_gap_eV": 2.3, "stable_charges": [0, -1], "transition_levels": [{"charges": "0/-1", "above_valence_band_eV": null, "below_conduction_band_eV": null}]}, "structure": {"cell": {"a": 11.33}, "sites": [["Cu", "24f", 0.2503, 0, 0], ["Ta", "4a", 0, 0, 0], ["Nb", "4b", 0.5, 0.5, 0.5], ["Se", "16e", 0.1245, 0.1245, 0.1245], ["Se", "16e", 0.6247, 0.6247, 0.6247]], "relaxed_in": "r²SCAN", "starting_structure": "a calculated one from the Materials Project"}, "ground_state": {"method": "r²SCAN", "program": "our DFT code", "energy_above_hull_meV_per_atom": 0, "magnetic_order": "none"}, "notes_on_the_results": {"notes": ["Charges from +3 to −1 were calculated, in a supercell of 64 atoms whose images lie 11.3 Å apart. There, at one mean-value k-point, away from Γ, VASP relaxed 15 defect structures with PBEsol, and then, with r²SCAN, the best at each charge that the defect held. A relaxation stops, often at its first step in the second functional, once it is predicted to gain under 4 meV more in the first or 8 meV in the second, and that gain is counted. One that runs out of steps may have up to 50 meV left. The size correction (after Kumagai and Oba) uses a static permittivity of 7.0.", "VASP then ran HSE06 on three of the defect's structures and on the perfect cell, with the atoms held. Those are the states that were stable in r²SCAN or might become so, with any other spin that lay lowest in PBEsol but that neither of the two could hold, and the hybrid hasn't tested any other charge. The valence-band top is the perfect cell's highest level, moved by r²SCAN's step from its k-point to the true top, and the gap of 2.3 eV is HSE06's by our DFT code. These values leave out spin–orbit coupling, which narrows the ground state's gap by 0.02 eV.", "A carrier that is widely spread in r²SCAN isn't shown to be localised in the hybrid. In so small a cell its exchange with itself and the size correction then make its level too deep, so that isn't settled. In our tests such acceptors came out 0.15 to 0.35 eV deeper than measured.", "As the Fermi level rises through the gap, the defect's charge goes from 0 to −1. (0/−1) isn't settled, and came out 0.37 eV above the valence-band top and 1.93 eV below the conduction-band bottom. No positive state was found to be stable in the gap (though the crossing (+1/0) lies only 0.19 eV inside the valence band).", "Counting from the valence-band top, the study from r²SCAN's energies, in the same gap, has (0/−1) at 0.18 eV. Not all of that study's levels are settled.", "At a charge of −1, it has 4 Se at 2.42 Å and 6 Cu at 2.82 Å, where Ta had 4 Se at 2.44 Å and 6 Cu at 2.84 Å. At a charge of 0, with one unpaired electron and 54% of the atoms' spin on three Se, three Cu and one Ti, it has 4 Se at 2.41 Å and 6 Cu at 2.81 to 2.84 Å, where Ta had 4 Se at 2.44 Å and 6 Cu at 2.84 Å."], "on_the_method": {"known_error": "Only two deep acceptors' levels were checked, which were 0.06 and 0.13 eV deeper than measured."}}, "run_times": {"this_property": ["Our DFT code, r²SCAN single point (16 atoms, 3×3×3 k-mesh): 14 s on 4 vCPUs (AMD EPYC).", "Our DFT code, HSE06 single point with band energies (16 atoms, 3×3×3 k-mesh, bands at 1 k-point): 56 s on 16 vCPUs (AMD EPYC).", "Our DFT code, r²SCAN single point with band energies (16 atoms, 4×4×4 k-mesh, bands at 4 k-points): 25 s on 4 vCPUs (AMD EPYC).", "Our DFT code, r²SCAN DFPT Γ-point phonons, permittivity and Born charges with their ground state (16 atoms, 4×4×4 k-mesh, further k-points of its own for the field's response): 63 s on 16 vCPUs (AMD EPYC).", "pydefect, finite-size charge corrections, 25 runs: 2 to 4 s each on 4 vCPUs, summing to 64 s.", "Its runs, timed or not, include those on the perfect crystal, and the semilocal search for the defect's structures."]}}